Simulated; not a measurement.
{"material": "amorphous Ta₂Ti₂O₉ on GaSb", "family": "amorphous insulators on silicon, germanium and other cubic channels", "design": {"channel": "GaSb", "host": "Ta", "guest": "Ti", "share": 0.5, "nitrogen": 0}, "what": "one periodic stack of amorphous Ta₂Ti₂O₉ and GaSb(001), with two interfaces", "formula": "Ga48Ta24Ti24O120Sb40", "method": "A stack is periodic, with two abrupt interfaces on GaSb(001), and has no native oxide, interlayer, hydrogen or fixed charge. Both of the channel's faces end in Ga. The insulator has just enough extra anions to take the electrons of the faces' cut bonds. The insulator was melted and quenched between the faces by the learned potential PET-MAD, with every mass set to 25 u, under restraints that keep the channel whole, its back bonds free of anions, the anions apart and the film unpolarised. Then r²SCAN relaxed it for up to about eight steps at one k-point, with the channel's inner planes held, and lined up the two sides by the potentials at their atoms. The insulator's edges are medians over 6 cells of the glass alone, which PET-MAD quenched and r²SCAN relaxed. They are from PBE0 with 1/ε∞ of exact exchange, in one snapshot of PET-MAD's zero-point and 300 K vibrations. The channel's edges are HSE06's at r²SCAN's lattice, with the valence edge raised as spin–orbit coupling raises r²SCAN's. The code is our DFT code, but for the channel's lattice and spin–orbit shift and the glass's ε∞, which are VASP's.", "check_against_measurements": {"summary": "This method failed its check, against internal photoemission from one group on 12 channels and photoemission from seven groups on silicon. Between channels, a change in the insulator's conduction edge over the channel's valence edge was 0.68 eV off (root mean square), where 0.5 was allowed and predicting no change gives 0.70. A change of insulator was 0.69 eV off for electrons, against 0.64, and 0.87 for holes, against 0.92. Without silica, both were about twice as far off as predicting no change. Against internal photoemission, the conduction edges of insulators other than silica lay 0.5 eV too low on silicon, on average, and 0.5 eV too high on germanium. Barriers for holes were 0.7 eV too high on average, and Al₂O₃'s and HfO₂'s on silicon 0.9 to 2.3 eV too high. Nine of the alloy channels weren't compared, SiGe among them. The channel's gap, which the barrier for electrons subtracts, is unchecked, as are the density, the permittivity and the bonds.", "properties": {}}, "caveats": ["The potential feels no long-range field, and it sets where the ions near the interface end up, and so the interface's dipole. Melting eight pairs again in r²SCAN moved their mean barriers by up to 0.7 eV, and the standard errors leave that out.", "A stack has a gap if r²SCAN gives it over 0.3 eV at its one k-point. The others are averaged in, and the mean is unsound if they are the majority.", "By our own rule, a cell is partly crystallised if its cations' strongest Bragg peak is over half a perfect crystal's. Glassy ones have 0.15 to 0.4 of it, and some lie between.", "The hybrid's gaps of these glasses can miss those of real films by about 2 eV either way. Silica's is 9.9 eV against a measured 8.9 (Afanas'ev and Stesmans, 2000)."], "this_stack": {"electron_barrier_ev": 1.729, "hole_barrier_ev": 2.906, "r2scan_gap_at_one_k_point_ev": 1.044}, "mean_of_all_stacks": {"electron_barrier_ev": 1.053, "hole_barrier_ev": 3.582, "percent_with_a_gap": 100.0}, "partly_crystallised": false, "strongest_bragg_peak_of_the_cations": 0.246, "mean_atom_of_the_channel_faces": {"bonds_to_insulator_anions": 1.938, "bonds_to_insulator_cations": 0.125, "bonds_along_the_face": 0.0, "share_with_under_four_bonds": 0.188}, "largest_force_left_ev_angstrom": 0.034, "quench_ps": 13.8, "structure_from_learned_potential": {"lattice_angstrom": [[12.272, 0.0, 0.0], [0.0, 12.272, 0.0], [0.0, 0.0, 35.505]], "sites_fractional": [["Ga", 0.9489, 0.9774, 0.4329], ["Ga", 0.264, 0.2735, 0.4385], ["Ga", 0.9957, 0.5014, 0.4323], ["Ga", 0.2895, 0.8059, 0.4225], ["Ga", 0.5193, 0.9484, 0.4385], ["Ga", 0.7024, 0.1981, 0.4307], ["Ga", 0.4524, 0.4556, 0.4217], ["Ga", 0.765, 0.7661, 0.4168], ["Sb", 0.1215, 0.3721, 0.392], ["Sb", 0.3731, 0.1202, 0.3972], ["Sb", 0.112, 0.8849, 0.3914], ["Sb", 0.3672, 0.6276, 0.3891], ["Sb", 0.6212, 0.3646, 0.3902], ["Sb", 0.8656, 0.1253, 0.388], ["Sb", 0.6181, 0.8695, 0.38], ["Sb", 0.8805, 0.6181, 0.3852], ["Ga", 0.9984, 0.2507, 0.3463], ["Ga", 0.2506, 0.0107, 0.3491], ["Ga", 0.0049, 0.7513, 0.3452], ["Ga", 0.2422, 0.4968, 0.3462], ["Ga", 0.486, 0.2396, 0.348], ["Ga", 0.7485, 0.0013, 0.3435], ["Ga", 0.4922, 0.7412, 0.3429], ["Ga", 0.7451, 0.4941, 0.3457], ["Sb", 0.125, 0.125, 0.3024], ["Sb", 0.375, 0.375, 0.3024], ["Sb", 0.125, 0.625, 0.3024], ["Sb", 0.375, 0.875, 0.3024], ["Sb", 0.625, 0.125, 0.3024], ["Sb", 0.875, 0.375, 0.3024], ["Sb", 0.625, 0.625, 0.3024], ["Sb", 0.875, 0.875, 0.3024], ["Ga", 0.0, 0.0, 0.2592], ["Ga", 0.25, 0.25, 0.2592], ["Ga", 0.0, 0.5, 0.2592], ["Ga", 0.25, 0.75, 0.2592], ["Ga", 0.5, 0.0, 0.2592], ["Ga", 0.75, 0.25, 0.2592], ["Ga", 0.5, 0.5, 0.2592], ["Ga", 0.75, 0.75, 0.2592], ["Sb", 0.125, 0.375, 0.216], ["Sb", 0.375, 0.125, 0.216], ["Sb", 0.125, 0.875, 0.216], ["Sb", 0.375, 0.625, 0.216], ["Sb", 0.625, 0.375, 0.216], ["Sb", 0.875, 0.125, 0.216], ["Sb", 0.625, 0.875, 0.216], ["Sb", 0.875, 0.625, 0.216], ["Ga", 0.0, 0.25, 0.1728], ["Ga", 0.25, 0.0, 0.1728], ["Ga", 0.0, 0.75, 0.1728], ["Ga", 0.25, 0.5, 0.1728], ["Ga", 0.5, 0.25, 0.1728], ["Ga", 0.75, 0.0, 0.1728], ["Ga", 0.5, 0.75, 0.1728], ["Ga", 0.75, 0.5, 0.1728], ["Sb", 0.125, 0.125, 0.1296], ["Sb", 0.375, 0.375, 0.1296], ["Sb", 0.125, 0.625, 0.1296], ["Sb", 0.375, 0.875, 0.1296], ["Sb", 0.625, 0.125, 0.1296], ["Sb", 0.875, 0.375, 0.1296], ["Sb", 0.625, 0.625, 0.1296], ["Sb", 0.875, 0.875, 0.1296], ["Ga", 0.0001, 0.0034, 0.0827], ["Ga", 0.2494, 0.2427, 0.086], ["Ga", 0.9938, 0.5092, 0.0857], ["Ga", 0.2569, 0.7442, 0.0883], ["Ga", 0.503, 0.9998, 0.0856], ["Ga", 0.7535, 0.2445, 0.0855], ["Ga", 0.4998, 0.5031, 0.0883], ["Ga", 0.7558, 0.7483, 0.0857], ["Sb", 0.1159, 0.3717, 0.0453], ["Sb", 0.3717, 0.1135, 0.0427], ["Sb", 0.141, 0.8693, 0.0459], ["Sb", 0.3852, 0.6269, 0.0431], ["Sb", 0.6222, 0.3776, 0.0473], ["Sb", 0.865, 0.1278, 0.0346], ["Sb", 0.6295, 0.8723, 0.0415], ["Sb", 0.8694, 0.6264, 0.0408], ["Ga", 0.9427, 0.3155, 0.0007], ["Ga", 0.287, 0.9508, 0.9981], ["Ga", 0.0279, 0.7315, 0.0038], ["Ga", 0.2817, 0.4649, 0.0116], ["Ga", 0.4828, 0.2643, 0.0083], ["Ga", 0.7483, 0.9767, 0.9895], ["Ga", 0.5061, 0.7524, 0.9959], ["Ga", 0.7084, 0.4992, 0.9952], ["O", 0.2246, 0.7606, 0.6554], ["Ta", 0.6705, 0.6618, 0.9265], ["Ti", 0.7967, 0.0864, 0.6372], ["Ti", 0.5733, 0.3402, 0.7907], ["O", 0.3806, 0.8436, 0.9767], ["O", 0.4827, 0.4363, 0.7659], ["Ti", 0.0241, 0.7057, 0.8638], ["O", 0.3986, 0.87, 0.5296], ["O", 0.9918, 0.6836, 0.6525], ["Ti", 0.3164, 0.0645, 0.9154], ["O", 0.5876, 0.9267, 0.4863], ["O", 0.5488, 0.8498, 0.5953], ["Ta", 0.8664, 0.4585, 0.9301], ["Ti", 0.273, 0.9364, 0.5528], ["O", 0.6256, 0.6897, 0.7289], ["O", 0.3818, 0.8936, 0.4448], ["O", 0.9693, 0.8066, 0.7151], ["Ti", 0.7375, 0.9406, 0.9055], ["O", 0.6011, 0.0829, 0.4408], ["O", 0.9097, 0.6275, 0.7615], ["O", 0.9078, 0.0155, 0.7319], ["O", 0.714, 0.2251, 0.8343], ["O", 0.0963, 0.6173, 0.7114], ["O", 0.2507, 0.0394, 0.959], ["O", 0.0451, 0.8516, 0.9722], ["Ta", 0.4113, 0.6595, 0.8275], ["O", 0.4632, 0.0738, 0.9169], ["O", 0.1764, 0.4828, 0.5256], ["Ti", 0.0286, 0.8178, 0.5385], ["Ta", 0.8538, 0.8959, 0.7045], ["O", 0.5077, 0.8347, 0.7689], ["O", 0.6596, 0.7876, 0.5339], ["O", 0.8327, 0.9096, 0.9518], ["O", 0.0945, 0.0751, 0.8216], ["O", 0.3593, 0.3842, 0.4497], ["O", 0.5187, 0.2046, 0.7997], ["Ti", 0.5923, 0.8375, 0.7295], ["O", 0.8567, 0.4437, 0.986], ["O", 0.0048, 0.804, 0.5902], ["O", 0.2674, 0.6818, 0.9292], ["O", 0.8789, 0.9612, 0.8836], ["O", 0.1539, 0.8901, 0.5266], ["O", 0.4321, 0.7282, 0.874], ["O", 0.4752, 0.0761, 0.7269], ["Ti", 0.6855, 0.6258, 0.6826], ["O", 0.6593, 0.6384, 0.9812], ["O", 0.9779, 0.5181, 0.481], ["O", 0.3171, 0.9935, 0.6637], ["Ti", 0.1473, 0.5705, 0.9323], ["Ti", 0.0097, 0.9639, 0.6112], ["O", 0.3211, 0.7484, 0.8006], ["Ta", 0.9711, 0.2523, 0.5781], ["O", 0.5038, 0.2171, 0.5798], ["O", 0.7204, 0.1871, 0.6067], ["O", 0.2036, 0.8077, 0.7279], ["Ta", 0.9045, 0.6759, 0.6099], ["O", 0.8336, 0.883, 0.4422], ["Ta", 0.1039, 0.7578, 0.6882], ["O", 0.5778, 0.5242, 0.6974], ["O", 0.7355, 0.1214, 0.6812], ["O", 0.6983, 0.7973, 0.9031], ["O", 0.3176, 0.3112, 0.5419], ["O", 0.5689, 0.2023, 0.9719], ["O", 0.9377, 0.3021, 0.9479], ["O", 0.0462, 0.8258, 0.8323], ["O", 0.7068, 0.0724, 0.7834], ["O", 0.0906, 0.6312, 0.9721], ["O", 0.083, 0.9697, 0.8926], ["O", 0.1726, 0.3311, 0.8347], ["O", 0.1003, 0.5292, 0.8112], ["O", 0.9805, 0.7719, 0.9052], ["O", 0.718, 0.2043, 0.4821], ["Ti", 0.8529, 0.0949, 0.771], ["O", 0.7669, 0.1434, 0.9282], ["O", 0.8516, 0.2167, 0.7362], ["O", 0.5142, 0.0906, 0.6422], ["Ti", 0.5976, 0.1147, 0.5992], ["Ta", 0.3431, 0.8178, 0.7499], ["O", 0.0792, 0.9009, 0.6561], ["O", 0.5964, 0.2597, 0.8963], ["O", 0.8184, 0.6069, 0.9271], ["O", 0.4996, 0.0129, 0.8137], ["Ta", 0.3383, 0.3781, 0.9319], ["O", 0.7291, 0.8913, 0.7375], ["Ti", 0.4101, 0.1933, 0.5426], ["Ti", 0.9026, 0.0523, 0.5194], ["O", 0.5173, 0.727, 0.9431], ["O", 0.0127, 0.3757, 0.5432], ["O", 0.8959, 0.9919, 0.8081], ["Ti", 0.1965, 0.4815, 0.8474], ["Ti", 0.4194, 0.0759, 0.7775], ["Ta", 0.6188, 0.4128, 0.8907], ["O", 0.0738, 0.6851, 0.5231], ["O", 0.9197, 0.626, 0.842], ["O", 0.236, 0.4765, 0.9621], ["O", 0.267, 0.1245, 0.869], ["O", 0.3305, 0.5314, 0.8331], ["O", 0.6558, 0.0328, 0.8742], ["Ta", 0.7525, 0.8386, 0.4949], ["O", 0.9452, 0.1179, 0.6131], ["Ta", 0.6012, 0.134, 0.9273], ["Ti", 0.6222, 0.0962, 0.8232], ["O", 0.8581, 0.4196, 0.8163], ["Ta", 0.8508, 0.2807, 0.8395], ["O", 0.6593, 0.3144, 0.7518], ["O", 0.1469, 0.9904, 0.5982], ["Ta", 0.9507, 0.5318, 0.799], ["Ti", 0.229, 0.9016, 0.6363], ["Ti", 0.7367, 0.2496, 0.7114], ["Ti", 0.8505, 0.4349, 0.6495], ["Ta", 0.9853, 0.9184, 0.9309], ["O", 0.3089, 0.866, 0.5954], ["Ta", 0.5122, 0.5742, 0.7429], ["O", 0.5827, 0.0349, 0.55], ["O", 0.766, 1.0, 0.5076], ["O", 0.495, 0.1707, 0.501], ["O", 0.9791, 0.4445, 0.6734], ["O", 0.4683, 0.4255, 0.9097], ["O", 0.8745, 0.9539, 0.6538], ["O", 0.3214, 0.911, 0.9034], ["Ti", 0.6237, 0.097, 0.4947], ["O", 0.9827, 0.0702, 0.949], ["Ta", 0.2018, 0.1821, 0.8281], ["O", 0.8022, 0.5673, 0.6283], ["O", 0.1376, 0.6107, 0.8767], ["Ti", 0.0363, 0.5404, 0.5279], ["O", 0.6849, 0.4497, 0.9429], ["Ti", 0.9089, 0.1729, 0.9243], ["O", 0.9839, 0.0369, 0.4779], ["O", 0.9609, 0.9737, 0.5569], ["O", 0.8895, 0.8074, 0.5133], ["Ta", 0.5418, 0.8858, 0.5443], ["O", 0.6154, 0.5779, 0.8879], ["O", 0.0095, 0.4931, 0.92], ["O", 0.5945, 0.9098, 0.676], ["O", 0.323, 0.0755, 0.549], ["O", 0.8126, 0.5529, 0.6984], ["O", 0.3261, 0.9616, 0.7675], ["O", 0.9183, 0.2042, 0.8019], ["O", 0.8916, 0.1896, 0.5391], ["O", 0.6074, 0.688, 0.6426], ["O", 0.7621, 0.7748, 0.6767], ["O", 0.3192, 0.2346, 0.9274], ["O", 0.7965, 0.3861, 0.8875], ["Ta", 0.3743, 0.7815, 0.9224], ["O", 0.2351, 0.4375, 0.8967], ["O", 0.3017, 0.1698, 0.7899], ["O", 0.7873, 0.7779, 0.6016], ["Ta", 0.0015, 0.9662, 0.8441], ["O", 0.3875, 0.369, 0.9871], ["O", 0.3889, 0.6526, 0.7351], ["Ta", 0.4618, 0.0019, 0.6809], ["O", 0.4296, 0.8561, 0.706], ["O", 0.9436, 0.2088, 0.8758], ["Ta", 0.9631, 0.5403, 0.7159], ["O", 0.9858, 0.4391, 0.7533], ["O", 0.7586, 0.3475, 0.6742], ["O", 0.6029, 0.4112, 0.8381], ["O", 0.6467, 0.9873, 0.9486], ["O", 0.1747, 0.268, 0.4816], ["Ta", 0.6692, 0.8262, 0.6326], ["O", 0.9558, 0.5849, 0.5719], ["O", 0.6969, 0.9886, 0.6157], ["O", 0.7077, 0.726, 0.4624], ["O", 0.9003, 0.3498, 0.6096], ["O", 0.1226, 0.2275, 0.5702], ["Ta", 0.1702, 0.3287, 0.5296], ["O", 0.5291, 0.6258, 0.7975]]}, "structure_after_r2scan": {"lattice_angstrom": [[12.272, 0.0, 0.0], [0.0, 12.272, 0.0], [0.0, 0.0, 35.505]], "sites_fractional": [["Ga", 0.9551, 0.9762, 0.4324], ["Ga", 0.2683, 0.2719, 0.4378], ["Ga", 0.0007, 0.4994, 0.4323], ["Ga", 0.293, 0.8035, 0.4234], ["Ga", 0.5225, 0.9502, 0.4386], ["Ga", 0.7064, 0.2, 0.4308], ["Ga", 0.4571, 0.456, 0.4223], ["Ga", 0.7691, 0.7639, 0.4155], ["Sb", 0.1247, 0.3693, 0.3919], ["Sb", 0.3779, 0.1189, 0.3977], ["Sb", 0.117, 0.8835, 0.3918], ["Sb", 0.3702, 0.6266, 0.3892], ["Sb", 0.6227, 0.3636, 0.3903], ["Sb", 0.868, 0.1246, 0.3886], ["Sb", 0.6212, 0.8688, 0.3804], ["Sb", 0.8854, 0.6166, 0.3852], ["Ga", 0.9979, 0.2501, 0.3462], ["Ga", 0.253, 0.0109, 0.3489], ["Ga", 0.0076, 0.7524, 0.3451], ["Ga", 0.243, 0.4976, 0.3461], ["Ga", 0.4878, 0.2398, 0.3477], ["Ga", 0.7497, 0.002, 0.3437], ["Ga", 0.4938, 0.7421, 0.3429], ["Ga", 0.7464, 0.4943, 0.3459], ["Sb", 0.125, 0.125, 0.3024], ["Sb", 0.375, 0.375, 0.3024], ["Sb", 0.125, 0.625, 0.3024], ["Sb", 0.375, 0.875, 0.3024], ["Sb", 0.625, 0.125, 0.3024], ["Sb", 0.875, 0.375, 0.3024], ["Sb", 0.625, 0.625, 0.3024], ["Sb", 0.875, 0.875, 0.3024], ["Ga", 0.0, 0.0, 0.2592], ["Ga", 0.25, 0.25, 0.2592], ["Ga", 0.0, 0.5, 0.2592], ["Ga", 0.25, 0.75, 0.2592], ["Ga", 0.5, 0.0, 0.2592], ["Ga", 0.75, 0.25, 0.2592], ["Ga", 0.5, 0.5, 0.2592], ["Ga", 0.75, 0.75, 0.2592], ["Sb", 0.125, 0.375, 0.216], ["Sb", 0.375, 0.125, 0.216], ["Sb", 0.125, 0.875, 0.216], ["Sb", 0.375, 0.625, 0.216], ["Sb", 0.625, 0.375, 0.216], ["Sb", 0.875, 0.125, 0.216], ["Sb", 0.625, 0.875, 0.216], ["Sb", 0.875, 0.625, 0.216], ["Ga", 0.0, 0.25, 0.1728], ["Ga", 0.25, 0.0, 0.1728], ["Ga", 0.0, 0.75, 0.1728], ["Ga", 0.25, 0.5, 0.1728], ["Ga", 0.5, 0.25, 0.1728], ["Ga", 0.75, 0.0, 0.1728], ["Ga", 0.5, 0.75, 0.1728], ["Ga", 0.75, 0.5, 0.1728], ["Sb", 0.125, 0.125, 0.1296], ["Sb", 0.375, 0.375, 0.1296], ["Sb", 0.125, 0.625, 0.1296], ["Sb", 0.375, 0.875, 0.1296], ["Sb", 0.625, 0.125, 0.1296], ["Sb", 0.875, 0.375, 0.1296], ["Sb", 0.625, 0.625, 0.1296], ["Sb", 0.875, 0.875, 0.1296], ["Ga", 0.0009, 0.003, 0.0834], ["Ga", 0.2491, 0.2417, 0.086], ["Ga", 0.9945, 0.5085, 0.0858], ["Ga", 0.2583, 0.7433, 0.0885], ["Ga", 0.504, 0.9992, 0.0858], ["Ga", 0.7546, 0.2429, 0.0856], ["Ga", 0.5021, 0.502, 0.088], ["Ga", 0.7562, 0.7475, 0.0858], ["Sb", 0.1177, 0.3714, 0.0452], ["Sb", 0.3718, 0.1122, 0.0427], ["Sb", 0.1413, 0.8698, 0.0468], ["Sb", 0.3869, 0.6269, 0.0427], ["Sb", 0.6267, 0.3769, 0.0471], ["Sb", 0.8687, 0.1266, 0.0344], ["Sb", 0.6326, 0.874, 0.0411], ["Sb", 0.8707, 0.6261, 0.0403], ["Ga", 0.9499, 0.3114, 0.0007], ["Ga", 0.2837, 0.9533, 0.9985], ["Ga", 0.0347, 0.7296, 0.0046], ["Ga", 0.2838, 0.4639, 0.0123], ["Ga", 0.4874, 0.2614, 0.0096], ["Ga", 0.7547, 0.9765, 0.9889], ["Ga", 0.4992, 0.7639, 0.9972], ["Ga", 0.7209, 0.4922, 0.9949], ["O", 0.2397, 0.7525, 0.6544], ["Ta", 0.6754, 0.6648, 0.9273], ["Ti", 0.808, 0.0811, 0.6383], ["Ti", 0.5946, 0.3309, 0.7935], ["O", 0.3787, 0.8472, 0.9768], ["O", 0.5079, 0.4289, 0.7675], ["Ti", 0.0372, 0.7025, 0.8633], ["O", 0.4103, 0.8614, 0.529], ["O", 0.0068, 0.6728, 0.653], ["Ti", 0.3184, 0.0611, 0.9152], ["O", 0.5948, 0.9244, 0.4863], ["O", 0.5613, 0.8453, 0.595], ["Ta", 0.874, 0.4521, 0.93], ["Ti", 0.2866, 0.9271, 0.5515], ["O", 0.6485, 0.6793, 0.7297], ["O", 0.3872, 0.89, 0.4452], ["O", 0.9868, 0.7977, 0.7151], ["Ti", 0.7473, 0.9398, 0.9049], ["O", 0.6109, 0.0811, 0.4412], ["O", 0.9297, 0.622, 0.761], ["O", 0.9247, 0.0048, 0.7326], ["O", 0.7188, 0.2262, 0.8319], ["O", 0.1163, 0.6065, 0.7107], ["O", 0.248, 0.0363, 0.9579], ["O", 0.0537, 0.8465, 0.9711], ["Ta", 0.4305, 0.6536, 0.8286], ["O", 0.4661, 0.0668, 0.9176], ["O", 0.1828, 0.4771, 0.525], ["Ti", 0.0373, 0.8115, 0.5391], ["Ta", 0.8711, 0.8866, 0.7041], ["O", 0.5272, 0.8257, 0.768], ["O", 0.6732, 0.7863, 0.5334], ["O", 0.841, 0.9081, 0.9519], ["O", 0.105, 0.0725, 0.8216], ["O", 0.3628, 0.3822, 0.449], ["O", 0.5302, 0.1978, 0.7992], ["Ti", 0.6122, 0.8269, 0.7286], ["O", 0.8708, 0.442, 0.9865], ["O", 0.0132, 0.7963, 0.5909], ["O", 0.2766, 0.6782, 0.9303], ["O", 0.8892, 0.957, 0.8834], ["O", 0.1629, 0.8837, 0.5271], ["O", 0.4441, 0.7253, 0.8751], ["O", 0.487, 0.0718, 0.726], ["Ti", 0.7044, 0.6138, 0.6815], ["O", 0.6653, 0.6269, 0.9795], ["O", 0.9842, 0.5135, 0.4813], ["O", 0.3297, 0.9842, 0.664], ["Ti", 0.1544, 0.5677, 0.9332], ["Ti", 0.0196, 0.9593, 0.6117], ["O", 0.341, 0.7408, 0.8007], ["Ta", 0.9789, 0.2455, 0.5776], ["O", 0.5149, 0.2106, 0.5805], ["O", 0.7311, 0.1818, 0.6079], ["O", 0.2219, 0.7956, 0.7278], ["Ta", 0.9155, 0.6694, 0.6111], ["O", 0.8381, 0.8826, 0.4411], ["Ta", 0.1211, 0.7478, 0.6879], ["O", 0.5995, 0.5153, 0.6981], ["O", 0.7463, 0.1123, 0.6828], ["O", 0.7075, 0.7978, 0.9016], ["O", 0.3259, 0.3056, 0.5433], ["O", 0.5711, 0.1952, 0.9726], ["O", 0.9412, 0.2956, 0.9479], ["O", 0.063, 0.8232, 0.832], ["O", 0.719, 0.0674, 0.7822], ["O", 0.0987, 0.6276, 0.9737], ["O", 0.0929, 0.9691, 0.8927], ["O", 0.1852, 0.3289, 0.834], ["O", 0.1163, 0.5306, 0.8117], ["O", 0.9905, 0.769, 0.904], ["O", 0.7221, 0.2047, 0.4825], ["Ti", 0.8671, 0.0845, 0.7712], ["O", 0.7721, 0.1304, 0.9287], ["O", 0.8712, 0.2063, 0.7349], ["O", 0.5267, 0.0808, 0.6422], ["Ti", 0.6093, 0.1085, 0.5994], ["Ta", 0.3614, 0.808, 0.7497], ["O", 0.0932, 0.8901, 0.6564], ["O", 0.6063, 0.2489, 0.8961], ["O", 0.8197, 0.5982, 0.9269], ["O", 0.513, 0.0057, 0.8118], ["Ta", 0.3438, 0.3709, 0.9336], ["O", 0.7468, 0.8833, 0.7376], ["Ti", 0.4191, 0.1881, 0.5436], ["Ti", 0.9133, 0.0437, 0.5196], ["O", 0.5256, 0.7369, 0.9452], ["O", 0.0203, 0.3699, 0.5435], ["O", 0.9056, 0.9846, 0.8089], ["Ti", 0.2112, 0.4787, 0.8483], ["Ti", 0.431, 0.0701, 0.7762], ["Ta", 0.6282, 0.4025, 0.8937], ["O", 0.0795, 0.6775, 0.5246], ["O", 0.9323, 0.6234, 0.8414], ["O", 0.2388, 0.4701, 0.9626], ["O", 0.2791, 0.1237, 0.8677], ["O", 0.346, 0.5274, 0.8342], ["O", 0.6641, 0.0289, 0.8731], ["Ta", 0.7632, 0.8362, 0.4932], ["O", 0.955, 0.113, 0.6134], ["Ta", 0.6036, 0.1261, 0.9284], ["Ti", 0.6335, 0.0894, 0.8222], ["O", 0.8753, 0.4154, 0.8166], ["Ta", 0.858, 0.2764, 0.8387], ["O", 0.6831, 0.3055, 0.7548], ["O", 0.1565, 0.9857, 0.5995], ["Ta", 0.9677, 0.5283, 0.7991], ["Ti", 0.2402, 0.8949, 0.636], ["Ti", 0.753, 0.2407, 0.7129], ["Ti", 0.865, 0.427, 0.6505], ["Ta", 0.9937, 0.9158, 0.9308], ["O", 0.3173, 0.8574, 0.5943], ["Ta", 0.5345, 0.5668, 0.7444], ["O", 0.5964, 0.0292, 0.5506], ["O", 0.7757, 0.9977, 0.5066], ["O", 0.5009, 0.1645, 0.5017], ["O", 0.9949, 0.4335, 0.6738], ["O", 0.4781, 0.4117, 0.9132], ["O", 0.8923, 0.9502, 0.6544], ["O", 0.3242, 0.9074, 0.903], ["Ti", 0.6328, 0.0947, 0.4948], ["O", 0.9907, 0.0675, 0.9486], ["Ta", 0.2132, 0.1799, 0.8267], ["O", 0.8099, 0.5627, 0.6319], ["O", 0.1485, 0.6065, 0.8777], ["Ti", 0.0431, 0.5323, 0.5282], ["O", 0.7011, 0.4246, 0.9448], ["Ti", 0.9129, 0.1673, 0.9239], ["O", 0.9939, 0.0307, 0.4782], ["O", 0.9714, 0.9673, 0.5583], ["O", 0.9016, 0.8086, 0.5119], ["Ta", 0.554, 0.881, 0.5433], ["O", 0.6169, 0.5693, 0.8935], ["O", 0.0177, 0.4896, 0.9207], ["O", 0.6094, 0.9022, 0.6759], ["O", 0.3358, 0.0675, 0.5506], ["O", 0.8308, 0.5423, 0.7003], ["O", 0.3418, 0.9515, 0.7669], ["O", 0.9263, 0.1983, 0.8017], ["O", 0.8998, 0.1813, 0.5389], ["O", 0.6194, 0.6821, 0.6442], ["O", 0.7795, 0.7694, 0.676], ["O", 0.3207, 0.2279, 0.9292], ["O", 0.8051, 0.3796, 0.8869], ["Ta", 0.3807, 0.7804, 0.9222], ["O", 0.2462, 0.4337, 0.897], ["O", 0.3129, 0.1627, 0.7886], ["O", 0.7963, 0.7689, 0.6013], ["Ta", 0.0151, 0.9622, 0.8443], ["O", 0.3902, 0.366, 0.9888], ["O", 0.4097, 0.6412, 0.7356], ["Ta", 0.4746, 0.9928, 0.681], ["O", 0.4456, 0.8465, 0.7056], ["O", 0.9469, 0.2013, 0.8752], ["Ta", 0.9825, 0.5309, 0.716], ["O", 0.0057, 0.4324, 0.7541], ["O", 0.7747, 0.3381, 0.6752], ["O", 0.6128, 0.4076, 0.841], ["O", 0.6507, 0.9794, 0.9485], ["O", 0.1832, 0.2622, 0.482], ["Ta", 0.6791, 0.8193, 0.6319], ["O", 0.9629, 0.5763, 0.5738], ["O", 0.7126, 0.9822, 0.6163], ["O", 0.717, 0.7226, 0.4618], ["O", 0.9099, 0.3436, 0.61], ["O", 0.1291, 0.2195, 0.5695], ["Ta", 0.1795, 0.3228, 0.5296], ["O", 0.5491, 0.6207, 0.7987]]}, "definitions": "The barrier for holes is the channel's valence edge less the insulator's, and that for electrons is the insulator's conduction edge less the channel's. By our own rule, the glass's valence edge passes over one filled level for every 20 anions, which in oxides usually puts it 0.2 to 0.7 eV under the highest, and with nitrogen can put it further. Its conduction edge passes over up to as many empty levels that are spread over fewer than ten atoms.", "run_times": ["r²SCAN and HSE06 on the channel's crystal in our DFT code (8 atoms): 64 s on 16 vCPUs (AMD EPYC).", "melt, quench and vibrations of the glass with PET-MAD, 6 runs (104 atoms): 1,567 to 2,513 s each on 4 vCPUs (AMD EPYC).", "r²SCAN relaxation of the glass in our DFT code, 6 runs (104 atoms): 155 to 322 s each on 16 vCPUs (AMD EPYC, Intel Xeon).", "levels of the glass in our DFT code, once with HSE06 and twice with dielectric-dependent PBE0, 6 runs (104 atoms): 269 to 443 s each on 16 vCPUs (AMD EPYC, Intel Xeon).", "melt and quench of the insulator on the channel with PET-MAD, 10 runs (256 atoms): 718 to 1,366 s each on 16 vCPUs (AMD EPYC, Intel Xeon).", "r²SCAN relaxation of the stack in our DFT code, 10 runs (256 atoms): 258 to 1,908 s each on 16 vCPUs (AMD EPYC, Intel Xeon)."]}